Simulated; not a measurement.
{"formula": "EuCrO3", "space_group": "Pnma", "property": "magnetic ground state among collinear orders", "method": {"name": "r²SCAN+U (U = 1 eV on Cr)", "program": "dft", "known_error": "On oxides and halides with a U in our tests, it told rightly whether a magnet has a net moment or is an antiferromagnet in 158 of 184, missed measured ordered moments by 0.3 μB on average, and gave an order to 10 of 11 that really have none. Its competing phases and elements may have used any of our builds. Put on one zero, their energies agreed within 0.13 meV per atom in nine of ten, but about one magnetic run in fifty ended in another state."}, "notes": ["The moments are spins alone, and a site's is that within a sphere whose radius is about 0.4 of its atom's shortest bond.", "A label such as O1 counts that element's sites, in the structure's order.", "The polarisation is averaged over about 0.1 eV.", "Moments that are too large can reverse the polarisation's sign, as they do in iron.", "r²SCAN can make the volume of a compound of divalent Eu 5% too small. It also binds trivalent Eu too weakly, by about 0.6 eV for each Eu atom beyond its usual error, in our test against measurement."], "caution": "Some of these results are doubtful; see the notes after them.", "structure": {"cell": {"a": 5.429, "b": 7.678, "c": 5.376}, "sites": [["Eu", "4c", 0.0394, 0.25, 0.496], ["Cr", "4a", 0, 0, 0], ["O", "4c", 0.4822, 0.25, 0.5751], ["O", "8d", 0.2006, 0.5377, 0.6999]], "relaxed_in": "r²SCAN+U (U = 1 eV on Cr)", "starting_structure": "a calculated one from the Materials Project"}, "values": {"magnetic_order": "ferrimagnetic", "kind_of_order_is_decided_in_this_method": false, "net_moment_μB_per_formula_unit": 6.0, "magnetisation_T": 1.25, "site_moments_μB": {"Eu": 6.07, "Cr": [2.21, -2.36], "O1": -0.05, "O2": -0.07}, "spin_polarisation_at_fermi_level_percent": 80, "list_of_orders": [{"order": "spins opposed in all of the Cr–Cr pairs at 3.82 Å, all at 3.85 Å, none of the Eu–Eu pairs at 3.79 Å and half at 3.86 Å", "energy_meV_per_magnetic_atom": -8.3}, {"order": "the ground state's order (spins opposed in all of the Cr–Cr pairs at 3.82 Å, all at 3.85 Å, none of the Eu–Eu pairs at 3.79 Å and none at 3.86 Å)", "energy_meV_per_magnetic_atom": -7.5}, {"order": "spins opposed in all of the Cr–Cr pairs at 3.82 Å, all at 3.85 Å, half of the Eu–Eu pairs at 3.79 Å and half at 3.86 Å", "energy_meV_per_magnetic_atom": -7.1}, {"order": "parallel spins", "energy_meV_per_magnetic_atom": 0}, {"order": "Cr opposed to Eu", "energy_meV_per_magnetic_atom": 30}]}, "measured": ["The measured magnetic order of its Cr atoms is antiferromagnetic, in a G-type pattern, by neutron diffraction, on a powder, at low temperature (Taheri et al., arXiv:1802.04322, 2018).", "A real order can be non-collinear, or repeat over a longer distance than any of the few arrangements that are calculated."], "ground_state": {"method": "r²SCAN+U", "program": "dft", "energy_above_hull_meV_per_atom": 0}, "notes_on_the_results": {"notes": ["By their coarse meshes of k-points, the list's energies can be several meV off.", "Its Eu has a moment of about 6 μB, which marks it as trivalent, or nearly so. The real trivalent ion has no moment in its ground state, since its orbital moment, which is left out here, cancels its spin. r²SCAN+U also puts its one empty majority-spin 4f level at or just above the Fermi level, which closes any real gap or makes it far too narrow.", "The magnetic order is undecided, since the lowest states are too close to rank with confidence. One of them has a net moment of 3.0 μB per formula unit, and the values are for another. Cr spins are opposed in all of the Cr–Cr pairs at 3.82 Å and in all at 3.84 Å. The pairs of Cr spins that O bridges at over 140° are Cr–O–Cr at 3.82 Å (152°) and 3.84 Å (156°), all opposed.", "This is the lowest state found from 37 collinear starts. The list's distances and energies, per Eu or Cr atom, are from rougher runs with fewer k-points, on the structure relaxed from parallel spins. With the two compared states relaxed and with the full k-points, this state lies 10.3 meV per Eu or Cr atom below parallel spins. The order that is lowest in the list ends 1.4 meV per Eu or Cr atom above this one. The list leaves out further states, from −6.8 up.", "In its magnetic order, a distortion shifts atoms by up to 0.01 Å, which is averaged out in the structure that is given.", "The electrons with a U may settle in several states, and this is the lowest that a search found in this cell.", "The minority spin has a gap of 2.81 eV, with the Fermi level within 0.05 eV of its lower edge. r²SCAN puts europium's filled 4f states too high, which often closes a gap, and then makes its magnetic order and spin polarisation unreliable. In that functional the crystal's electrons nearly fill whole bands, so the real one may well be a semiconductor."]}}